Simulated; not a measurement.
{"property": "formation energy and charge levels of a defect in a 2D semiconductor or insulator", "host": "monolayer SnSe (puckered)", "formula": "SnSe", "defect": "Cu on a site of Sn", "symbol": "Cu_Sn", "series": ["Atoms on a site of Sn, in monolayer SnSe, with what is put in changing", "Monolayers with Cu on the site of a cation, with the host changing"], "method": "Plane-wave PAW DFT in our DFT code, on a free-standing monolayer that repeats only in its plane, with no symmetry and no vibrations. r²SCAN+rVV10 made 80 rough relaxations in a cell of 48 sites at one k-point, from different sites, remade bonds, random moves and net spins, and from the lowest neutral shapes among 120 relaxations in a learned potential. The search had no starts from the learned potential PET-MAD. In 3,051 other cases its starts gave a neutral form over 0.1 eV (4% of a typical gap) below the other first starts' in 1.0%, and such a form of another defect in 2.4%. That test covered only neutral states. r²SCAN+rVV10 relaxed the lowest few at each charge in the main cell of 100 sites at Γ, and HSE06, which has no dispersion here, relaxed the lowest few of those, and each charge's shape at the next. r²SCAN+rVV10 also tried HSE06's lowest. rev-vdW-DF2 relaxed only r²SCAN+rVV10's lowest, or failing that HSE06's. Each of these three functionals has its own lattice, which is held. Forces were brought under 0.025 eV/Å. The charges from −2 to +2 were tried. The screened hybrid is a single point on HSE06's structure. It is r²SCAN with a share of exact exchange that follows the sheet's calculated screening, from 7% at short range to 100% at long range. Spin–orbit coupling is only in the values that name it, which are single points with any moment along the normal. Each listed charge's lowest state in the main cell was tested by our DFT code's search for lower electronic states. A charged cell is corrected to a lone defect by our own form of the dielectric-slab correction (after Komsa and others, Phys. Rev. X 4, 031044), with r²SCAN+rVV10's static polarisabilities and the far atoms' potentials.", "lab_check_and_known_error": "This kind missed its lab check for levels, sites and ionisation energies, and passed it for the type of doping. The levels were measured by tunnelling in Mo and W dichalcogenides on substrates, while these sheets are free, and are themselves uncertain by 0.1 to 0.35 eV. With spin–orbit shifts added, HSE06's one-electron levels missed 21 measured depths by 0.30 eV on average (14% of the gap, against a mark of 10%), mostly by being shallower, and ordered 87% of clearly different pairs rightly. Its charge transition levels missed 12 by 0.29 eV (15%), the screened hybrid's by 0.27 (14%), and both ordered only 55% rightly. HSE06 had the measured type of doping in 24 of 26 cases, and the site, shape or spin in 10 of 14, some of them measured on thicker crystals, and two hosts' ionisation energies missed by 3% on average. Before doubtful measurements were set aside those were 25 of 29, 10 of 15 and, for three hosts, 6%. No formation energy was checked against a measurement. In r²SCAN+rVV10, and mostly in Mo and W dichalcogenides, a cell about twice as large moved formation energies and levels by 0.02 eV on average (under 1% of the mean energy or gap), though a shallow carrier's can move by 0.2. In that functional VASP repeated 49 formation energies to 0.02 eV on average (0.7% of their mean size), and 99 levels to under 0.01 eV (0.3% of the gap). In 59 cases from across this kind, a search with three times the starts found an HSE06 state that was over 0.1 eV lower (4% of a typical gap) at 10 of 195 charges, by up to 0.85 eV, though at none in a Mo or W dichalcogenide.", "definitions": "A defect counts as named while its guests stay near their sites and no other atom leaves its own by most of a bond. Other defects of the same atoms, such as swaps, weren't searched in full. Charge transition levels are thermodynamic, between the lowest shapes and spins found at each charge, and include the weakly screened energy of charging a sheet in vacuum. Of the band gaps, only the screened hybrid's and G₀W₀'s have that energy too, so a level just beyond another method's edge (a negative depth) can be inside a free sheet's gap. The screened hybrid's depths can be a few tenths of an eV too large, as its gap is mostly wider than G₀W₀'s and lacks spin–orbit coupling. A substrate or a dielectric would narrow the gap, and make donors and acceptors shallower. A carrier spreads over the cell if its mean weight on the outer half of the atoms is over 60% of that on all. A charge that is only such a carrier isn't counted, and a method that doesn't hold a charge has no value for its levels. A defect that is positive at mid-gap acts as a donor, and one that is negative as an acceptor, while a neutral one may still be a deep trap. There two charges are given where a level lies within 0.1 eV, and a neutral defect's spread carrier counts as given up. The screening length is 2π times the in-plane polarisability. One-electron levels are Kohn–Sham eigenvalues above that method's valence band, aligned by the far atoms with no charge correction. They're among the ten bands on either side of the last filled one, less those that spread over the cell. Without spin or spin–orbit coupling each holds two electrons. HSE06's solid reservoirs have r²SCAN+rVV10's cells, which are scaled to its own minimum unless they hold layers, chains or molecules. In a limit that is rich in one of the host's elements, the monolayer sets the other's, and no further compound is considered. A method in which the monolayer is unstable against its elements has no such limits. Heights count from the bent sheet, and nearest atoms are in Å from the defect's middle, with z along the normal. Moments are Hirshfeld's. A small v is a vacancy.", "notes": ["At the charge +2, r²SCAN+rVV10 didn't hold a further hole at the defect.", "At the charge -2, r²SCAN+rVV10 didn't hold a further electron at the defect.", "In HSE06 the charge +1 is stable over less than 0.15 eV, which is within the method's error."], "host_values": {"lattice_constants_Å": {"HSE06": [4.196, 4.51], "r²SCAN+rVV10": [4.168, 4.492], "rev-vdW-DF2": [4.267, 4.393]}, "bonds_in_HSE06_Å": {"Sn–Se": [2.69, 2.82]}, "band_gap_eV": {"HSE06": 1.6, "screened hybrid": 2.19, "r²SCAN+rVV10": 1.39, "rev-vdW-DF2": 1.01, "r²SCAN+rVV10 with spin–orbit coupling": 1.3, "G₀W₀ from r²SCAN, on HSE06's structure": 2.22}, "valence_band_from_the_vacuum_eV": {"HSE06": -4.77, "screened hybrid": -5.08, "r²SCAN+rVV10": -4.65, "rev-vdW-DF2": -4.53, "r²SCAN+rVV10 with spin–orbit coupling": -4.64}, "static_screening_length_in_r²SCAN+rVV10_Å": 116.7, "carriers_trapped_by_the_perfect_sheet": {"about": "In the same cells and methods, the sheet with no defect was searched for a pair of holes or of electrons that traps itself, from joined atoms and broken bonds, and in HSE06 for a single carrier, from a few distortions. A positive depth means that they are lower trapped than in the band, and a negative one that the state is metastable. No barrier to trapping was calculated, and none of this was checked against a measurement.", "states": [{"carriers": "two electrons", "structure_in_HSE06": "Of the host's atoms, these have drawn together: Se–Sn from 3.37 to 2.87 Å, Se–Sn from 3.37 to 2.95 Å and Sn–Sn from 4.20 to 3.13 Å. Of the host's atoms, these have drawn apart: Se–Sn from 2.82 to 3.43 Å (×2). The sheet bends by 0.4 Å across the cell.", "transition": "(0/-2)", "below_the_conduction_band_eV": {"HSE06": -0.22, "screened hybrid": 0.1, "r²SCAN+rVV10": -0.31}}]}, "formation_energy_eV_per_formula_unit": {"HSE06": -0.79, "r²SCAN+rVV10": -0.65, "rev-vdW-DF2": -0.69}}, "formation_energy_when_neutral_eV": {"caution": "Some of these results are doubtful; see the notes after them.", "from fcc Cu and α-Sn": {"HSE06": 0.81, "r²SCAN+rVV10": 1.01, "rev-vdW-DF2": 1.05}, "on the two limits": "They are lower bounds, since a guest's own compounds with the host's elements may form first, which can raise them by several eV.", "Sn-rich, with Cu from fcc Cu": {"HSE06": 0.81, "r²SCAN+rVV10": 1.01, "rev-vdW-DF2": 1.05}, "Se-rich, with Cu from fcc Cu": {"HSE06": 0.03, "r²SCAN+rVV10": 0.35, "rev-vdW-DF2": 0.36}, "notes_on_the_results": {"caution": ["A carrier spreads over the cell, so this value depends on the cell's size. In r²SCAN+rVV10 it moves by +0.18 eV from Γ to the zone's boundary."]}}, "charge_with_the_Fermi_level_at_mid_gap": {"HSE06": "-1", "screened hybrid": "-1", "r²SCAN+rVV10": "-1", "rev-vdW-DF2": "-1"}, "charges_stable_within_the_gap": {"HSE06": [1, 0, -1], "screened hybrid": [1, 0, -1]}, "charge_transition_levels": [{"transition": "(+1/0)", "caution": "Some of these results are doubtful; see the notes after them.", "from_the_vacuum_eV": {"HSE06": -4.72, "screened hybrid": -4.83, "r²SCAN+rVV10": -4.94, "r²SCAN+rVV10 with spin–orbit coupling": -4.95}, "above_the_valence_band_eV": {"HSE06": 0.06, "screened hybrid": 0.25, "r²SCAN+rVV10": -0.29, "r²SCAN+rVV10 with spin–orbit coupling": -0.3}, "below_the_conduction_band_eV": {"HSE06": 1.54, "screened hybrid": 1.94, "r²SCAN+rVV10": 1.68, "r²SCAN+rVV10 with spin–orbit coupling": 1.61}, "notes_on_the_results": {"caution": ["A carrier spreads over the cell at one of the two charges, so this value depends on the cell's size. In r²SCAN+rVV10 it moves by +0.14 eV from Γ to the zone's boundary. At the charge +1 the carrier is lower when spread over the cell in r²SCAN+rVV10, where a higher state that holds it is counted."]}}, {"transition": "(0/-1)", "caution": "Some of these results are doubtful; see the notes after them.", "from_the_vacuum_eV": {"HSE06": -4.5, "screened hybrid": -4.56, "r²SCAN+rVV10": -4.37, "rev-vdW-DF2": -4.34, "r²SCAN+rVV10 with spin–orbit coupling": -4.37}, "above_the_valence_band_eV": {"HSE06": 0.27, "screened hybrid": 0.52, "r²SCAN+rVV10": 0.28, "rev-vdW-DF2": 0.19, "r²SCAN+rVV10 with spin–orbit coupling": 0.27}, "below_the_conduction_band_eV": {"HSE06": 1.33, "screened hybrid": 1.67, "r²SCAN+rVV10": 1.1, "rev-vdW-DF2": 0.82, "r²SCAN+rVV10 with spin–orbit coupling": 1.03}, "notes_on_the_results": {"caution": ["A carrier spreads over the cell, so this is a shallow, band-like level whose depth is mostly set by the cell's size, above all in the screened hybrid. In r²SCAN+rVV10 it moves by -0.19 eV from Γ to the zone's boundary."]}}], "agreement_of_the_methods": "HSE06, r²SCAN+rVV10 and rev-vdW-DF2 agree on the sign of the formation energy from the elements, and span 0.24 eV, or 23% of the largest. HSE06, screened hybrid, r²SCAN+rVV10 and rev-vdW-DF2 agree on its charge at mid-gap. From the vacuum, the 3 functionals' (+1/0) levels span 0.22 eV, or 14% of HSE06's gap. From the vacuum, the 4 functionals' (0/-1) levels span 0.22 eV, or 14% of HSE06's gap.", "states": [{"charge": 1, "method": "HSE06", "net_spin_μB": 0, "structure": "One Cu lies 1.11 Å inwards and 0.69 Å sideways from a site of Sn, with 3 Se at 2.39, 2.43 and 2.46 Å and 1 Sn at 3.20 Å. Of the host's atoms, these have drawn together: Se–Sn from 3.37 to 2.61 Å and Se–Sn from 3.37 to 2.85 Å. Of the host's atoms, these have drawn apart: Se–Sn from 2.82 to 4.02 Å. The sheet bends by 0.3 Å across the cell.", "Bader_charges_e": ["Cu +0.35"], "one_electron_levels_in_the_gap_eV": {"HSE06": ["1.23: empty, 52% on Se, 45% on Sn"], "r²SCAN+rVV10 with spin–orbit coupling": ["0.58 (×2): empty"]}, "charge_correction_eV": 0.4, "nearest_atoms": ["Cu -0.04 -0.34 0.34", "Se -0.20 1.18 -1.50", "Se 1.96 -1.51 1.05", "Se -2.00 -1.56 1.19", "Sn -2.11 -1.99 -1.47", "Se -1.96 2.96 1.83", "Sn 2.13 -1.99 -1.56", "Se 2.17 3.02 1.29", "Sn -2.21 2.47 -0.64", "Se 0.01 -3.87 -1.34", "Sn 0.04 -4.15 1.35", "Sn 4.07 0.30 1.36", "Sn -4.12 0.13 1.61"]}, {"charge": 0, "method": "HSE06", "net_spin_μB": 1, "structure": "One Cu lies 0.84 Å inwards and 0.88 Å sideways from a site of Sn, with 3 Se at 2.37 and 2.41 (×2) Å and 2 Sn at 3.21 Å.", "Bader_charges_e": ["Cu +0.35"], "holes_spread_over_the_cell": 1, "one_electron_levels_in_the_gap_eV": {"HSE06": [], "r²SCAN+rVV10 with spin–orbit coupling": []}, "nearest_atoms": ["Cu 0.00 -0.44 0.51", "Se 0.00 0.88 -1.46", "Se -2.05 -1.50 1.19", "Se 2.05 -1.50 1.19", "Sn 2.10 -1.83 -1.48", "Sn -2.10 -1.83 -1.48", "Se -2.09 3.03 1.22", "Se 2.09 3.03 1.22", "Sn 0.00 -4.03 1.29", "Se 0.00 -3.75 -1.39", "Sn 4.08 0.40 1.34", "Sn -4.08 0.40 1.34"], "next_states_found": [{"higher_by_eV": {"HSE06": 0.2}, "net_spin_μB": 1, "structure": "One Cu lies 0.90 Å inwards and 1.12 Å sideways from a site of Sn, with 3 Se at 2.36, 2.38 and 2.54 Å and 2 Sn at 3.00 and 3.19 Å. From it, that site's other neighbours are 1 Se at 4.10 Å. Of the host's atoms, these have drawn together: Se–Sn from 3.37 to 2.94 Å."}]}, {"charge": -1, "method": "HSE06", "net_spin_μB": 0, "structure": "One Cu lies 0.93 Å inwards and 0.85 Å sideways from a site of Sn, with 3 Se at 2.37 and 2.43 (×2) Å and 2 Sn at 3.14 Å.", "Bader_charges_e": ["Cu +0.34"], "one_electron_levels_in_the_gap_eV": {"HSE06": [], "r²SCAN+rVV10 with spin–orbit coupling": []}, "charge_correction_eV": 0.46, "nearest_atoms": ["Cu 0.00 -0.43 0.42", "Se 0.00 0.82 -1.60", "Se 2.04 -1.48 1.21", "Se -2.04 -1.49 1.20", "Sn -2.09 -1.84 -1.45", "Sn 2.09 -1.84 -1.45", "Se -2.08 2.99 1.12", "Se 2.08 2.99 1.12", "Sn 0.00 -4.04 1.36", "Se 0.00 -3.76 -1.32", "Sn 4.07 0.39 1.35", "Sn -4.07 0.39 1.35"], "next_states_found": [{"higher_by_eV": {"HSE06": 0.2}, "net_spin_μB": 0, "structure": "One Cu lies 0.93 Å inwards and 1.11 Å sideways from a site of Sn, with 3 Se at 2.37 (×2) and 2.56 Å and 2 Sn at 3.02 and 3.16 Å. From it, that site's other neighbours are 1 Se at 4.06 Å. Of the host's atoms, these have drawn together: Se–Sn from 3.37 to 2.93 Å."}]}], "lowest_neutral_shapes_of_the_search": [{"method": "r²SCAN+rVV10, roughly, in the small cell", "above_the_lowest_eV": 0.0, "net_spin_μB": 1, "structure": "One Cu lies 0.72 Å inwards and 0.88 Å sideways from a site of Sn, with 3 Se at 2.33 Å."}, {"method": "r²SCAN+rVV10, roughly, in the small cell", "above_the_lowest_eV": 0.04, "net_spin_μB": 1, "structure": "One Cu lies 1.00 Å inwards and 0.76 Å sideways from a site of Sn, with 3 Se at 2.31, 2.35 and 2.38 Å and 1 Sn at 3.14 Å."}, {"method": "r²SCAN+rVV10, roughly, in the small cell", "above_the_lowest_eV": 0.27, "net_spin_μB": 1, "structure": "One Cu lies 1.08 Å inwards and 1.06 Å sideways from a site of Sn, with 3 Se at 2.33, 2.39 and 2.46 Å and 2 Sn at 2.84 and 3.24 Å. From it, that site's other neighbours are 1 Se at 4.06 Å. Of the host's atoms, these have drawn together: Se–Sn from 3.36 to 2.95 Å."}, {"method": "r²SCAN+rVV10, roughly, in the small cell", "above_the_lowest_eV": 0.33, "net_spin_μB": 1, "structure": "One Cu lies 0.99 Å inwards and 1.21 Å sideways from a site of Sn, with 3 Se at 2.34, 2.38 and 2.44 Å and 3 Sn at 2.83, 3.19 and 3.24 Å. From it, that site's other neighbours are 1 Se at 4.37 Å. Of the host's atoms, these have drawn together: Se–Sn from 3.36 to 2.84 Å."}], "run_times": ["r²SCAN+rVV10 single point in our DFT code (48 atoms): 23 s on 4 vCPUs (AMD EPYC).", "r²SCAN+rVV10 rough relaxations of the search, up to eight in turn, in our DFT code, 19 runs (48 atoms): 80 to 1,673 s each on 4 vCPUs (AMD EPYC 9755).", "relaxations with a learned potential, and not DFT (48 atoms): 6 s on one shared H100.", "r²SCAN+rVV10 single point in our DFT code, 5 runs (100 atoms): 43 to 186 s each on 16 vCPUs (AMD EPYC, AMD EPYC 9755).", "r²SCAN+rVV10 relaxation in our DFT code, 14 runs (100 atoms): 174 to 839 s each on 16 vCPUs (AMD EPYC 9755, Intel Xeon 6975P-C).", "HSE06 single point in our DFT code (100 atoms): 12 s on one H200.", "HSE06 relaxation in our DFT code, 8 runs (100 atoms): 15 to 33 s each on one H100.", "HSE06 search for a lower electronic state in our DFT code, 3 runs (100 atoms): 44 to 46 s each on one H100.", "r²SCAN+rVV10 search for a lower electronic state in our DFT code, 4 runs (100 atoms): 426 to 508 s each on 16 vCPUs (AMD EPYC 9755).", "screened hybrid single point in our DFT code (100 atoms): 36 s on one H200.", "screened hybrid single point with a search for a lower electronic state in our DFT code, 3 runs (100 atoms): 48 to 140 s each on one H100.", "rev-vdW-DF2 single point in our DFT code (100 atoms): 33 s on 16 vCPUs (AMD EPYC).", "rev-vdW-DF2 relaxation with a search for a lower electronic state in our DFT code, 3 runs (100 atoms): 194 to 475 s each on 16 vCPUs (AMD EPYC 9755).", "r²SCAN+rVV10 spin–orbit single point in our DFT code (100 atoms): 15 s on one H200.", "r²SCAN+rVV10 spin–orbit single point with a search for a lower electronic state in our DFT code, 3 runs (100 atoms): 24 to 37 s each on one H100."]}